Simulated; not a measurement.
{"formula": "ZnCN2", "space_group": "I-42d", "property": "point defect", "of": {"defect": "Li on Zn's site"}, "method": {"name": "DD-RSH-CAM supercell at one k-point, with the atoms relaxed from where r²SCAN left them after a search in PBEsol, and corrected for its size, with r²SCAN's changes of energy in a larger supercell of 160 atoms", "program": "VASP 6.6.1, with our DFT code for the band gap and the permittivities, and pydefect 0.10.1 for the correction", "known_error": "Four deep acceptors' levels were 0.4 to 1.2 eV deeper than measured; those tests had no larger supercell and no relaxation in the hybrid."}, "notes": ["Charges from +3 to −1 were calculated, in a supercell of 64 atoms whose images lie 10.3 Å apart. There, at one mean-value k-point, away from Γ, VASP relaxed 21 defect structures with PBEsol, and then, with r²SCAN, the best at each charge that the defect held. A relaxation stops, often at its first step in the second functional, once it is predicted to gain under 4 meV more in the first or 8 meV in the second, and that gain is counted. One that runs out of steps may have up to 50 meV left. The size correction (after Kumagai and Oba) uses a static permittivity of 5.7 to 8.7 by axis.", "This Li has no valence electron left to give once the defect's charge is −1, so at +1 the further holes are on the host's atoms, some of which may have formed a new bond. Only the nearest neighbours are listed, so longer bonds may be left out.", "The remaining notes are on the crystal's structure and ground state.", "The gap in r²SCAN is typically 20 to 30% too narrow, by our tests."], "caution": "Some of these results are doubtful; see the notes after them.", "structure": {"cell": {"a": 8.786, "c": 5.411}, "sites": [["Zn", "8d", 0.0464, 0.25, 0.125], ["C", "8d", 0.5685, 0.25, 0.125], ["N", "16e", 0.0723, 0.6912, 0.4202]], "relaxed_in": "r²SCAN", "starting_structure": "a measured one from the Crystallography Open Database"}, "values": {"host_band_gap_eV": 6.29, "stable_charges": [2, 1, 0, -1], "further_charges_may_be_stable": true, "transition_levels": [{"charges": "+2/+1", "above_valence_band_eV": 0.57, "below_conduction_band_eV": 5.72}, {"charges": "+1/0", "above_valence_band_eV": 1.33, "below_conduction_band_eV": 4.96}, {"charges": "0/-1", "above_valence_band_eV": 1.5, "below_conduction_band_eV": 4.79}], "capture_of_a_carrier": {"charge_before": 0, "captures": "electron", "zero_phonon_line_eV": 4.79, "relaxation_energy_eV": 1.02, "mean_phonon_energy_meV": 44, "huang_rhys_factor": 23.3, "classical_barrier_to_nonradiative_capture_eV": 3.51, "emission_peak_if_radiative_eV": 3.78, "emission_width_at_300_K_eV": 0.6}}, "ground_state": {"method": "r²SCAN", "program": "our DFT code", "energy_above_hull_meV_per_atom": 0, "magnetic_order": "none"}, "notes_on_the_results": {"notes": ["VASP then relaxed the perfect cell and four of the defect's structures in DD-RSH-CAM, on the same lattice. The perfect cell's atoms moved by up to 0.02 Å, which gained 0.32 eV, and the defect's structures were given the same moves beforehand. The valence-band top is the perfect cell's highest level, moved by r²SCAN's step from its k-point to the true top. The gap of 6.29 eV is DD-RSH-CAM's by our DFT code on r²SCAN's structure, plus the 0.02 eV by which relaxing widened it at the cell's k-point. DD-RSH-CAM's share of exact exchange falls from 100% at short range to 29% at long range, which is the inverse of the crystal's electronic permittivity, and is half way between at 0.4 Å.", "With r²SCAN, VASP also relaxed the states that are stable or nearly so in a larger supercell, of 160 atoms whose images lie 13.6 Å apart, and corrected them likewise. That changed their energies by −0.04 eV at 0 and 0.00 eV at −1. DD-RSH-CAM wasn't run in that cell, and its energies at those charges are given the same changes.", "As the Fermi level rises through the gap, the defect's charge goes from +2 to +1, then 0, then −1. (+2/+1) lies 0.57 eV above the valence-band top and 5.72 eV below the conduction-band bottom. (+1/0) lies 1.33 eV above the valence-band top and 4.96 eV below the conduction-band bottom. (0/−1) lies 1.50 eV above the valence-band top and 4.79 eV below the conduction-band bottom.", "Counting from the valence-band top, the study from r²SCAN's energies, in HSE06's gap of 4.9 eV, has (0/−1) at 1.09 eV. That puts (0/−1) 3.81 eV below HSE06's conduction-band bottom. That study's energy at a charge of 0 isn't plain r²SCAN's, whose self-interaction tends to spread a carrier. The trapped hole's energy is taken from its orbital, as calculated in the same structure without that carrier.", "At a charge of −1, it has 4 N at 2.02 to 2.05 Å, where Zn had 4 N at 1.99 to 2.03 Å. At a charge of 0, with one unpaired electron and 78% of the atoms' spin on two N, it has 3 N at 1.93 to 1.98 Å, where Zn had 4 N at 1.99 to 2.03 Å (of which 1 N is now 2.82 Å away), and lies 0.5 Å off the site. At a charge of +1, it has 3 N at 1.97 to 2.01 Å, where Zn had 4 N at 1.99 to 2.03 Å (of which 1 N is now 2.85 Å away), and lies 0.9 Å off the site, and one N atom has moved 1.5 Å off its site. At a charge of +2, with one unpaired electron and 75% of the atoms' spin on two N, it has 4 N at 1.97 to 2.20 Å, where Zn had 4 N at 1.99 to 2.03 Å (of which 1 N is now 2.78 Å away), and lies 1.2 Å off the site, and 2 N atoms have moved 1.0 to 1.1 Å off their sites.", "The defect's own relaxation in DD-RSH-CAM gained 0.37 eV at +2, 0.30 eV at +1, 0.03 eV at 0 and 0.02 eV at −1. With self-interaction taken out, the study in r²SCAN traps a hole 1.09 eV from the valence-band top, at a charge of 0. Methods can differ by half an eV or more on such a carrier, even on one structure.", "At a charge of 0 the defect can capture an electron from the conduction-band bottom, which frees 4.79 eV. The atoms then move, by 3.3 amu^½ Å in mass-weighted distance, and give 1.02 eV to phonons, so the emission peaks at 3.78 eV. Of that relaxation, 0.24 eV is the correction for the cell's size, mostly for the ions' polarisation beyond it. The motion and its forces are only those within the cell. By the forces that set off that motion, the phonons' mean energy is 44 meV, and so the Huang–Rhys factor is 23. That makes the band 0.50 eV wide at half its height in the cold, and 0.60 eV at 300 K. The two states' parabolas cross 3.5 eV up, which is the classical barrier to capture without light. Any error in DD-RSH-CAM's gap passes into these energies. Stiff modes rule the phonons' mean energy, so the Huang–Rhys factor is a lower bound. This hybrid's light wasn't checked against measurement.", "No starting structure put a second hole into the first one's distortion, so a state with two may lie lower than any here, which would deepen its level or add one.", "The charge 0 is stable by only 0.08 eV, which is within this method's error, so it may not be stable at all.", "The remaining notes are on the crystal's structure and ground state.", "Learned potentials relaxed some other structures of this formula and put them higher, and DFT didn't calculate them, so one may still be lower."]}, "run_times": {"this_property": ["Our DFT code, r²SCAN DFPT permittivity and Born charges with their ground state (16 atoms, 45 k-points, further k-points of its own for the field's response): 9 s on 16 vCPUs (AMD EPYC).", "Our DFT code, RPA@r²SCAN dielectric matrix at one q-point with its ground state (16 atoms, 3 k-points, 871 empty bands, 150 eV screening cutoff): 20 s on 16 vCPUs (AMD EPYC).", "Our DFT code, DD-RSH-CAM single point (16 atoms, 45 k-points): 41 s on 16 vCPUs (AMD EPYC).", "Our DFT code, DD-RSH-CAM's screened stand-in single point with band energies (16 atoms, 45 k-points, bands at 4 k-points): 75 s on 16 vCPUs (AMD EPYC).", "Our DFT code, r²SCAN single point (16 atoms, 45 k-points): 4 s on 4 vCPUs (AMD EPYC).", "Our DFT code, HSE06 single point with band energies (16 atoms, 45 k-points, bands at 4 k-points): 52 s on 16 vCPUs (AMD EPYC).", "Our DFT code, r²SCAN single point with band energies (16 atoms, 6×6×6 k-mesh, bands at 4 k-points): 13 s on 4 vCPUs (AMD EPYC).", "Our DFT code, r²SCAN DFPT Γ-point phonons, permittivity and Born charges with their ground state (16 atoms, 45 k-points, further k-points of its own for the field's response): 22 s on 16 vCPUs (AMD EPYC).", "pydefect, finite-size charge corrections, 35 runs: 2 to 3 s each on 4 vCPUs, summing to 84 s.", "Its runs, timed or not, include those on the perfect crystal, and the semilocal search for the defect's structures."]}}